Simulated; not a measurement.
{"property": "capture of carriers at a defect's level", "host": "β-Si₃N₄", "formula": "Si3N4", "space_group": "P6_3/m", "defect": "N on a site of Si", "symbol": "N_Si", "level": "(+2/+1)", "series": ["Capture at the levels of N_Si in β-Si₃N₄", "Capture at the (+2/+1) level of N_Si in β-Si₃N₄, alone and with a neighbouring defect", "Capture at the (+2/+1) level of defects on a site of Si in β-Si₃N₄", "Capture at the (+2/+1) level of N on a cation's site, in several hosts"], "method": "Every value is calculated by DFT, and not measured, in our plane-wave PAW DFT code. Each is under its method's name: the screened hybrid HSE06; DD-r²SCAN, which is r²SCAN with a share of 1/ε∞ = 0.248 of unscreened exact exchange; the middle-range hybrid HISS; or plain r²SCAN, whose gap is too narrow. The cell has 168 sites, on r²SCAN's lattice, with one mean-value k-point and smooth cutoffs centred on 480 eV (HSE06 and HISS) and 510 eV (DD-r²SCAN and r²SCAN). Each charge's start came from a search of many sites, shapes and spins in r²SCAN and HSE06. HSE06 relaxed those starts. To find two states that a downhill path joins, one charge's structure is then given the other charge and relaxed. Each method relaxed both states at those spins, and followed each along the line through the minima, with closed shells kept unpolarised. Lower electronic states were searched for at both minima's structures, and not at the other points. The points take a looser SCF tolerance than the default, which moved a test's energy by under 0.2 meV. Where the carrier leaves its orbital on the defect, the difference of the two curves is extended as a straight line. Levels have Kumagai and Oba's correction (Phys. Rev. B 89, 195205), and count from that method's own band edges. The ions beyond the cell are added, as a second vibration that a point charge displaces, to the relaxation energies, Huang–Rhys factors, light, barriers and cross-sections. Cross-sections follow Alkauskas, Yan and Van de Walle (Phys. Rev. B 90, 075202), on each method's anharmonic curves. All take HSE06's electron–phonon coupling with the bands within 26 meV of the edge, uncorrected for the cell's charge, and a point charge's Sommerfeld factor at HSE06's harmonic mean mass. That analysis is by our own code. There is no spin–orbit coupling, dispersion term, vibrational entropy or narrowing of the gap by vibrations.", "lab_check": {"result": "This kind missed most of the marks that were set before it was compared with measurements. Only its levels passed. The figures are HSE06's, mostly for Si, Ge and GaN, and no gate oxide or silicon nitride was checked.", "levels": "Passed in HSE06 and DD-r²SCAN, and missed in the other two. 55 of 57 were found, and missed by 0.13 eV on average (10% of the gap), and by up to 0.67. DD-r²SCAN's missed by 0.13, HISS's by 0.18 and r²SCAN's by 0.28. Differences within a host missed by 0.14 eV, which is 90% of their mean size, though those over 0.2 eV had the right sign in 93% of pairs. The only three in oxides (Ga₂O₃ and ZnO) were all about 0.4 eV too shallow (34 to 71% of their depth). HSE06's gaps of GaN and AlN are 8% too narrow, and the other hybrids' 5 to 16% too wide. Oxides' gaps may be further off.", "relaxation_energies": "Missed. 20 were too large by 0.17 eV on average (53% of the measured mean), as an offset and not a factor, and the other hybrids' were larger still. In GaN about 0.07 eV of that comes from how the measured ones are defined. Changes within a host were good to 28%, and those over 0.1 eV had the right sign in 96% of pairs. Ten phonon energies were 37% too low, largely as they leave out the ions beyond the cell.", "light": "Missed. All 16 energies were too low, by 0.45 eV on average (17%; DD-r²SCAN's missed by 12% and HISS's by 11%) and by up to 1.3 in ZnO, though changes over 0.2 eV within a host all had the right sign. Ten widths in GaN were within 11% on average, but their order was unreliable.", "cross_sections": "Missed badly. 30 of 44 got a value. The 16 that release under three times their relaxation energy were off by a median factor of 10, and by up to 10⁵. The other 14 were off by a median factor of about 6,000, and by up to 10¹⁰ or more, nearly all too low, as were all 7 at attractive centres.", "barriers": "Missed. The cross-sections' own had a value for only 11, which missed by 0.02 eV on average, or as much as their size. Of the 16 classical barriers on the curves, 8 were under 0.1 eV, and the rest were 0.12 to 2.3 eV. So a high barrier or a small cross-section here doesn't show that the real capture is slow."}, "known_error": "A random sample, of 69 levels of 25 defects, was repeated in HSE06 in a cell about twice as large, at one k-point. In gaps over 2 eV the levels moved by 0.3% of the gap on average, the relaxation energies by 1.5% of their mean and the barriers by 5% of theirs. In narrower gaps those were 1.3%, 7% and 27%, the last mostly in a few cases. Cross-sections typically moved under twofold, but at worst by over 10⁵ (in Ge). By the later, fuller set of those repeats, about one in nine distances between the minima, and one in seven Huang–Rhys factors, moved by 10% or more. Searching 26 crossings in all coordinates changed their barriers by about 20% of their mean, and lowered 5 by over 0.1 eV. In a small cell, VASP's HSE06 repeated 172 sums of the two relaxation energies to 0.3% of their mean in the wider gaps, and to 0.5% in the narrower. In one more it ended in another electronic state, and was 55% higher. A barrier that rests on an extended curve is rough. Searching 47 defects again, with three times the random moves, found a state that was over 0.1 eV lower at 5 of their 154 stable charges (3%), all in oxides.", "definitions": "Q is the mass-weighted distance along the straight line from the higher charge's minimum (x = 0) to the lower's (x = 1). A charge's relaxation energy is its energy at the other's structure above its own minimum. Its phonon energy is from the cell's curvature along Q about that minimum, and its Huang–Rhys factor counts the phonons in its relaxation. A barrier on the curves is the least classical energy at which the two states meet, with the carrier at its band's edge. Tunnelling or a crossing off the line can make a real activation energy far lower, and a repulsive centre's field adds to it. Marcus's is (released − λ)²/4λ, for the mean relaxation energy λ, where the two are within twofold. A capture is inverted if it releases more than the final charge's relaxation energy. Light's energies are vertical ones, between the level and that band's edge. They're given where they lie in the gap and both charges keep the carrier on the defect, and don't show that it glows. A width is at half height, for a Gaussian. It takes one vibration along the line for all those in the cell, and so is narrower than they would give wherever soft and stiff ones both take part. A cross-section is for direct capture by many phonons alone, into one final structure, and is the coefficient over √(3kT/m), with the density-of-states mass. It leaves out capture through excited or hydrogen-like states, other vibrations, Auger capture and light, so a real one can be far larger. The carrier is taken to be in its band, though many oxides trap holes by themselves. A host's atom between the sites, with an empty site beside it, has sometimes just swung aside by about 1 Å, with its bonds whole. A small v is a vacancy.", "notes_with_values_in_HSE06_unless_they_name_another_method": ["Some of these results are doubtful; see the notes after them."], "band_gap_eV": {"HSE06": 5.77, "DD-r²SCAN": 6.95, "HISS": 6.62, "r²SCAN": 4.99}, "level_above_valence_band_eV": {"HSE06": 0.39, "DD-r²SCAN": 1.05, "HISS": 0.84, "r²SCAN": -0.01}, "distance_between_the_minima_u½Å": {"HSE06": 4.31, "DD-r²SCAN": 4.3, "HISS": 4.34, "r²SCAN": 4.16}, "longest_move_of_an_atom_Å": {"HSE06": 0.73, "DD-r²SCAN": 0.73, "HISS": 0.73, "r²SCAN": 0.72}, "part_of_each_relaxation_energy_from_ions_beyond_the_cell_eV": 0.21, "states": [{"charge": 2, "net_spin_μB": 1, "structure_in_HSE06": "One N lies 0.73 Å from a 4-fold site of Si, with 3 N at 1.33 to 1.35 Å.", "relaxation_is_a_rough_one_from_an_extended_curve_in": "HSE06, DD-r²SCAN, HISS and r²SCAN", "relaxation_energy_eV": {"HSE06": 2.19, "DD-r²SCAN": 2.35, "HISS": 2.48, "r²SCAN": 1.71}, "phonon_energy_meV": {"HSE06": 45, "DD-r²SCAN": 48, "HISS": 49, "r²SCAN": 42}, "Huang_Rhys_factor": {"HSE06": 45.0, "DD-r²SCAN": 46.0, "HISS": 48.0, "r²SCAN": 38.0}}, {"charge": 1, "net_spin_μB": 0, "structure_in_HSE06": "One N lies on a 4-fold site of Si, with 4 N at 1.50 to 1.51 Å.", "relaxation_energy_eV": {"HSE06": 1.34, "DD-r²SCAN": 1.39, "HISS": 1.55, "r²SCAN": 1.0}, "phonon_energy_meV": {"HSE06": 62, "DD-r²SCAN": 63, "HISS": 69, "r²SCAN": 53}, "Huang_Rhys_factor": {"HSE06": 20.0, "DD-r²SCAN": 20.0, "HISS": 21.0, "r²SCAN": 17.0}}], "electron_capture": {"reaction": "N_Si(+2) + e⁻ → N_Si(+1)", "centre": "attractive", "energy_released_eV": {"HSE06": 5.38, "DD-r²SCAN": 5.9, "HISS": 5.79, "r²SCAN": 4.99}, "barrier_on_the_curves_eV": {"HSE06": "not found, as the level stops moving", "DD-r²SCAN": "not found, as the level stops moving", "HISS": "not found, as the level stops moving", "r²SCAN": "not found, as the level stops moving"}, "Marcus's_barrier_eV": {"HSE06": 1.84, "DD-r²SCAN": 2.18, "HISS": 1.76, "r²SCAN": 2.44}, "emitted_light_eV": {"HSE06": 4.04, "DD-r²SCAN": 4.51, "HISS": 4.23, "r²SCAN": 3.99}, "its_width_at_0_K_eV": {"HSE06": 0.41, "DD-r²SCAN": 0.41, "r²SCAN": 0.41}, "no_cross_section": "The curves give none."}, "hole_capture": {"reaction": "N_Si(+1) + h⁺ → N_Si(+2)", "centre": "repulsive", "energy_released_eV": {"HSE06": 0.39, "DD-r²SCAN": 1.05, "HISS": 0.84, "r²SCAN": -0.01}, "Marcus's_barrier_eV": {"HSE06": 0.27, "DD-r²SCAN": 0.09, "HISS": 0.17, "r²SCAN": 0.34}, "absorbed_light_that_frees_the_carrier_eV": {"HSE06": 1.73, "DD-r²SCAN": 2.44, "HISS": 2.39, "r²SCAN": 1.0}, "direct_multiphonon_cross_section_at_300_K_cm²": {"HSE06": "under 1e-24", "DD-r²SCAN": 1.2e-24, "HISS": "under 1e-24", "r²SCAN": "under 1e-24"}, "in_HSE06": {"coupling_eV_per_u½Å": 0.013, "coupling_taken_at": "N_Si(+2)", "Sommerfeld_factor_at_300_K": 0.00019}}, "agreement_between_methods": {"the_level_lies": {"in the gap's lower half": "HSE06, DD-r²SCAN and HISS", "outside the gap": "r²SCAN"}, "the_electron's_capture_is": {"inverted": "HSE06, DD-r²SCAN, HISS and r²SCAN"}, "the_hole's_capture_is": {"not inverted": "HSE06, DD-r²SCAN, HISS and r²SCAN"}, "range_of_λ_among_the_hybrids_as_percent_of_its_mean": 13}, "atoms_in_HSE06": {"orbital_that_takes_the_carrier": "By Löwdin's projections at x = 0.43 and one k-point, which can make like atoms differ, it has 72% on N5 (mostly p), 6% on N6 (mostly p) and 6% on N7 (mostly p), and 3% on the half of the atoms that is furthest from the defect.", "bonds_and_near_distances_that_change_most_Å_from_+2_to_+1": ["N5–N1 2.581 → 1.501", "N2–N1 1.331 → 1.513", "N3–N1 1.347 → 1.513", "N4–N1 1.348 → 1.513", "N3–Si2 1.928 → 1.818", "N4–Si1 1.927 → 1.818"], "columns": "atom | place at x = 0, in Å from the defect's middle | move to x = 1, in Å | moments at x = 0 and 1, in μB | Bader charges likewise", "nearest_atoms": ["N1 | 0.00 0.00 0.00 | 0.63 -0.37 0.00 | 0.00 0.00 | 0.19 0.21", "N2 | -0.73 -1.11 0.00 | 0.15 -0.17 0.00 | 0.00 0.00 | -1.17 -1.48", "N3 | 0.35 0.56 -1.17 | 0.24 -0.08 -0.08 | 0.00 0.00 | -1.16 -1.46", "N4 | 0.35 0.56 1.17 | 0.24 -0.08 0.08 | 0.00 0.00 | -1.17 -1.46", "N5 | 2.13 -1.46 0.00 | -0.28 0.22 0.00 | 0.68 0.00 | -1.69 -1.45", "Si1 | 0.60 -0.39 2.83 | 0.06 0.00 0.02 | 0.01 0.00 | 3.16 3.18", "Si2 | 0.61 -0.39 -2.83 | 0.06 0.00 -0.02 | 0.01 0.00 | 3.16 3.18", "N6 | 2.02 -1.36 2.76 | 0.02 -0.04 0.12 | 0.06 0.00 | -2.33 -2.39", "N7 | 2.02 -1.36 -2.76 | 0.02 -0.04 -0.12 | 0.06 0.00 | -2.33 -2.39"]}, "curves_in_HSE06": {"columns": "x | Q in u½Å | the cell's energy in eV above its own minimum, of N_Si(+2) | of N_Si(+1). Brackets mark a point that the curve leaves out, as one charge's electrons are changing their state there or before it, and a dash one that wasn't obtained.", "points": ["-0.71 | -3.05 | 2.590 | 3.602", "-0.52 | -2.23 | 1.394 | 2.486", "-0.34 | -1.47 | 0.605 | 1.762", "-0.18 | -0.79 | 0.170 | 1.377", "0.00 | 0.00 | 0.000 | 1.137", "0.14 | 0.62 | 0.090 | 0.965", "0.29 | 1.23 | 0.319 | 0.801", "0.43 | 1.85 | 0.627 | 0.640", "0.57 | 2.46 | 0.959 | 0.470", "0.71 | 3.08 | (1.211) | 0.285", "0.86 | 3.69 | (1.084) | 0.099", "1.00 | 4.31 | (0.982) | 0.000", "1.19 | 5.11 | (1.360) | 0.387", "1.22 | 5.27 | (1.589) | 0.618", "1.30 | 5.62 | (2.435) | 1.469", "1.37 | 5.90 | (3.656) | 2.695"]}, "host_crystal": {"primitive_cell_Å": ["0.0000 0.0000 -2.9061", "3.8027 -6.5865 0.0000", "-7.6055 0.0000 0.0000"], "supercell_matrix": [[0, 2, 1], [0, 1, -1], [-4, -1, 0]], "nearest_image_Å": 13.2, "means_over_directions_in_r²SCAN": {"optical_permittivity": 4.02, "static_permittivity": 7.75, "mean_longitudinal_optical_phonon_meV": 130}, "masses_of_one_band_and_valley_in_HSE06": {"electron": {"density_of_states": 0.71, "harmonic_mean": 0.47}, "hole": {"density_of_states": 1.0, "harmonic_mean": 0.96}}}, "notes_on_the_results": {"notes_with_values_in_HSE06_unless_they_name_another_method": ["At the other charge's structure N_Si(+1) has a lower electronic state than the one whose values are given: by 0.29 eV in HSE06 (net spin 2 μB), 0.56 eV in DD-r²SCAN (net spin 2 μB), 0.61 eV in HISS (net spin 2 μB) and 0.17 eV in r²SCAN (net spin 1.5 μB).", "In HSE06, DD-r²SCAN, HISS and r²SCAN the level stops moving along the line before it reaches the conduction band. An excited state, which an extended curve may follow, or other motions could still take it there, so this doesn't show that electrons are captured slowly.", "In HSE06, DD-r²SCAN, HISS and r²SCAN an atom moves by over 0.6 Å, so one straight vibration describes the change only roughly.", "In r²SCAN the level lies outside the gap, so one of the two charges would give up its carrier to a band."]}, "run_times": ["HSE06 relaxation and search for lower electronic states in our DFT code, 3 runs (168 atoms): 15 to 29 s each on one H200.", "HSE06 in our DFT code: both charges' relaxations, the points of both curves, and the searches for lower electronic states (168 atoms): 158 s on one H200.", "HSE06 relaxation of the perfect supercell, and band edges in the primitive cell, in our DFT code (168 atoms): 27 s on one H200.", "HSE06 electron–phonon couplings with the band edges in our DFT code (168 atoms): 69 s on one H100.", "DD-r²SCAN in our DFT code: both charges' relaxations, the points of both curves, and the searches for lower electronic states (168 atoms): 183 s on one H200.", "DD-r²SCAN relaxation of the perfect supercell, and band edges in the primitive cell, in our DFT code (168 atoms): 17 s on one H200.", "HISS in our DFT code: both charges' relaxations, the points of both curves, and the searches for lower electronic states (168 atoms): 179 s on one H200.", "HISS relaxation of the perfect supercell, and band edges in the primitive cell, in our DFT code (168 atoms): 37 s on one H200.", "r²SCAN in our DFT code: both charges' relaxations, the points of both curves, and the searches for lower electronic states (168 atoms): 514 s on 32 vCPUs (AMD EPYC).", "r²SCAN relaxation of the perfect supercell, and band edges in the primitive cell, in our DFT code (168 atoms): 12 s on 32 vCPUs (AMD EPYC)."]}